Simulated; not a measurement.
{"formula": "AsPO5", "space_group": "P2_12_12_1", "property": "second-order optical susceptibility", "method": {"name": "r²SCAN perturbation theory to third order, for the electrons at low frequency with the ions held", "program": "The DFT code, with our own scripts for the figures over directions", "known_error": "In our tests on 17 crystals with gaps over 1.5 eV in r²SCAN, a main entry was typically 15% from the one measured with infrared light and at worst 3 times it, in NaNO₂, and small entries were far rougher."}, "notes": ["The response has local fields but no excitons, and keeps r²SCAN's own gap, which is about 3.3 eV on its k-mesh, though a mesh can miss the band edges.", "d is half of χ⁽²⁾, in Voigt's notation with x, y and z along a, b and c. Symmetry, and Kleinman's at low frequency, gives the entries that aren't listed, and all change sign in the inverted crystal.", "A powder's d is Kurtz and Perry's root mean square over orientations, which ignores phase matching. The largest d is a size, without its sign.", "Miller's ratio is the powder's d over the cube of the mean linear susceptibility.", "The remaining notes are on the crystal's structure and ground state.", "The gap in r²SCAN is typically 20 to 30% too narrow, by our tests."], "values": {"powder_d_pm_per_V": 0.24, "largest_d_with_pump_and_harmonic_polarised_alike_pm_per_V": 0.32, "light_polarised_for_that_d": "at θ = 55° from z and φ = 45° from x", "d_pm_per_V": {"d14": 0.28}, "refractive_indices_for_light_polarised": {"along a": 1.79, "along b": 1.733, "along c": 1.743}, "miller_ratio_pm_per_V": 0.026}, "structure": {"cell": {"a": 4.549, "b": 8.181, "c": 8.471}, "sites": [["As", "4a", 0.1229, 0.1501, 0.4017], ["P", "4a", 0.1121, 0.534, 0.7828], ["O", "4a", 0.0436, 0.5037, 0.9597], ["O", "4a", 0.0886, 0.82, 0.0394], ["O", "4a", 0.1571, 0.5964, 0.2465], ["O", "4a", 0.1636, 0.0206, 0.8216], ["O", "4a", 0.2136, 0.7117, 0.7521]], "relaxed_in": "r²SCAN", "starting_structure": "a measured one from the Crystallography Open Database"}, "ground_state": {"method": "r²SCAN", "program": "dft", "energy_above_hull_meV_per_atom": 0, "magnetic_order": "none"}, "notes_on_the_results": {"notes": ["The remaining notes are on the crystal's structure and ground state.", "An estimate puts this formula's other structure higher. It rests on a stored DFT result in the DFT code's r²SCAN+rVV10, shifted by a fit to the scale of the DFT code's r²SCAN. Only the shift depends on a structure that a learned potential relaxed."]}, "run_times": {"this_property": ["r²SCAN DFPT Raman tensors and χ⁽²⁾ with their ground state (28 atoms, 16 k-points, 45-point k-mesh for the density and further k-points of its own for the field's response): 1.9 min on 16 vCPUs (AMD EPYC)."]}}